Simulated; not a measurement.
{"formula": "Rb2PdCl2F4", "space_group": "I4/mmm", "property": "orbital make-up of the electronic states", "method": {"name": "r²SCAN, with Löwdin's projections of the states", "program": "our DFT code", "known_error": "In our tests on 61 crystals, our DFT code and VASP agreed within 0.05 eV on a centre and 1 point on a share nine times in ten, but another choice of orbitals often changes a share by 10 to 60% of itself, and typically moves a centre by 0.1 eV, or by 0.3 for an early metal's d and 0.7 for a metal's p."}, "notes": ["Our DFT code projects the states on free atoms' orbitals, made orthogonal by Löwdin's method, and our own script averages over energy, so counts and shares are approximate.", "A shell's centre is the mean energy of the middle 80% of its filled states, over all its element's atoms, and its marks are the means around their 10% and 90% points. Its count includes its share of the bonds, so a formally empty shell has one too.", "What a shell has below the lowest energy that is counted, as in the 2s bands of N, O and F, is left out, so its count can be short.", "Energies are from the valence-band top, and states are counted down to −12 eV, or −17 for Rb 4p. A shell may have gaps between its marks, so its centre is a mean and needn't be a level. Weight in a distant band can pull a mark far out, and the centre too.", "The shares of the highest filled and the lowest empty state are means over any states that are degenerate with them. Those within 0.3 eV can differ, since a flatter band nearby can outweigh that state.", "The rest of the states lies in shells that aren't named, such as most elements' outer s, or in no orbital, as between the atoms. Most metals' empty p shells aren't projected on, so their neighbours' counts and shares take in part of that weight.", "These states are calculated without spin–orbit coupling, which would split Rb 4p.", "The remaining notes are on the crystal's structure and ground state.", "In our tests on compounds of Rh, Ir, Pd, Pt or Au with oxygen or a halogen, the gap in r²SCAN was typically 30 to 50% narrower than HSE06's, which may itself be too wide."], "values": {"filled_shells": {"Rb 4p": {"electrons_per_atom": 6.0, "centre_eV": -8.08, "lower_mark_eV": -8.2, "upper_mark_eV": -8.0}, "Pd 4d": {"electrons_per_atom": 7.8, "centre_eV": -3.35, "lower_mark_eV": -5.4, "upper_mark_eV": -0.3}, "Cl 3p": {"electrons_per_atom": 5.4, "centre_eV": -1.11, "lower_mark_eV": -3.7, "upper_mark_eV": -0.2}, "F 2p": {"electrons_per_atom": 5.6, "centre_eV": -2.66, "lower_mark_eV": -4.9, "upper_mark_eV": -0.9}}, "shares_within_0.3_eV_of_the_valence_band_top_percent": {"Cl 3p": 70, "Pd 4d": 21, "F 2p": 6, "the rest": 2}, "shares_within_0.3_eV_of_the_conduction_band_bottom_percent": {"Pd 4d": 42, "Cl 3p": 38, "F 2p": 15, "the rest": 5}, "shares_of_the_highest_filled_state_percent": {"Cl 3p": 66, "Pd 4d": 24, "F 2p": 9, "the rest": 1}, "shares_of_the_lowest_empty_state_percent": {"Pd 4d": 43, "Cl 3p": 38, "F 2p": 13, "the rest": 6}}, "structure": {"cell": {"a": 6.701, "c": 8.105}, "sites": [["Rb", "4d", 0, 0.5, 0.25], ["Pd", "2a", 0, 0, 0], ["Cl", "4e", 0, 0, 0.2846], ["F", "8h", 0.2037, 0.2037, 0]], "relaxed_in": "r²SCAN", "starting_structure": "a calculated one, made by putting other elements into a structure from the Materials Project or the Crystallography Open Database and relaxing it with the learned potential PET-OMat"}, "ground_state": {"method": "r²SCAN", "program": "our DFT code", "energy_above_hull_meV_per_atom": 26, "magnetic_order": "none"}, "notes_on_the_results": {"notes": ["The highest energy at which Rb 4p holds most of the states is −7.91 eV, and the next band begins 2.25 eV above that."]}, "run_times": {"this_property": ["Our DFT code, r²SCAN single point with density of states (9 atoms, 6×6×6 k-mesh, 12×12×12 k-mesh for the density of states): 14 s on 16 vCPUs (Intel Xeon)."]}}